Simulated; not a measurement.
{"material": "amorphous SiO₂/largely crystalline HfO₂ with an oxide layer of 50% Ga and 50% Gd", "family": "dipole layers between amorphous silica and largely crystalline hafnia", "design": {"dopant": "Ga", "codopant": "Gd", "share": 50}, "added_cations_1e14_per_cm2": {"Ga": 3.63, "Gd": 3.63}, "method": "Learned potentials made this structure. NEP89 quenched the two films, and PET-MAD relaxed them, and then, with every mass set to 25 u, melted the middle of the stack at 5000 K, held it at 3200 K for 4.5 ps, cooled it to 1400 K in 9 ps and then to 100 K, and relaxed it. r²SCAN in VASP at 420 eV (PAW, Γ point, dipole correction) then relaxed it for up to 12 steps, towards 0.12 eV/Å. Atoms tagged 0 stayed where the potentials put them, and those tagged 2 moved as one body. A threshold shift is the vacuum step of a blank, which is the same stack with a layer of HfO₂, less this stack's. The learned potential is poor for open 4f shells, so it melted Y in place of Gd, and only the DFT relaxation tells the two apart. There Gd is trivalent, with its 4f electrons held in the core, so their levels are left out of the gap. Our DFT code has no PAW file of Eu, Gd or Yb with 4f in the core, so VASP calculated these cells. The undoped ones are our DFT code's.", "check_against_measurements": "This method missed its check: for six elements, differences between mean shifts were 0.32 V off, where 0.25 was allowed and predicting no change gives 0.44. That supports a large change's direction, and not its size. The other quantities are unchecked. No measured shift was compared for Ga. Measured with Gd alone, in other stacks: about −0.35 V from a cap of unknown dose, though +0.11 V without the gate's silicon overlayer (Caraveo-Frescas et al., Applied Physics Letters, 2012).", "limits": "There is no silicon channel, gate metal or fixed charge, and the layer was put at the interface by hand. The potentials have no explicit long-range electrostatics. PET-MAD's energies favour large dipoles more than r²SCAN's do, so it probably exaggerates differences between layers. The slab's free faces can set its gap. The melt's height is fixed by an assumed volume for each oxide, which the added thickness mostly repeats.", "note": "This is one small glass. Its step scatters from glass to glass by 0.6 to 1.2 V, depending on the layer, so only the mean of many is a prediction. A state's shares are of its weight inside VASP's PAW spheres, and another division would give other shares.", "zero_of_the_shifts": "The blank only adds HfO₂ to HfO₂, which should shift nothing, yet its vacuum step lies 0.26 ± 0.05 V from that of the stack with no layer, for an unknown cause. So the zero of these shifts is unsure by about that much, and those from the blank were mostly more negative than the measured ones. This layer's mean shift is negative from the blank and positive from the stack with no layer, so the calculation doesn't show which way it moves a threshold.", "threshold_shift_of_all_cells_V": {"mean": -0.247, "standard_error": 0.072, "cells": 127, "mean_from_the_stack_with_no_layer": 0.017}, "r2SCAN": {"vacuum_step_hafnia_less_silica_eV": -0.513, "slab_gap_eV": 3.783, "highest_filled_state_shares": {"O": 0.87, "Si": 0.0, "Hf": 0.03, "Gd": 0.07, "Ga": 0.03}, "lowest_empty_state_shares": {"O": 0.36, "Si": 0.05, "Hf": 0.23, "Gd": 0.16, "Ga": 0.2}, "threshold_shift_V": -0.883, "largest_force_left_eV_per_angstrom": 0.169, "dopants": {"Ga": {"effective_coordination_number": 3.81, "oxygen_bond_angstrom": 1.855, "share_of_its_oxygens_on_Si": 0.23, "share_of_its_oxygens_on_Hf": 0.54}, "Gd": {"effective_coordination_number": 5.6, "oxygen_bond_angstrom": 2.334, "share_of_its_oxygens_on_Si": 0.1, "share_of_its_oxygens_on_Hf": 0.75}}, "Si_O_Si_bridges": 45, "oxygens_on_one_Si": 6, "O_O_bonds": 0}, "structure_from_the_learned_potentials": {"cell_angstrom": [10.5, 10.5, 29.0], "elements": "O O Si O Si O O O O O Si Si O O O O O O O Si O O Si O O O O O Si O O O O Si O Si O Si O O Si O O O Si O O O Si O Si Si Si Si Si O O O O O O O O O Si Si Si Si O Si O Si O O O Hf O O O O O O O Hf Hf O O O O O Hf Hf O O O O O O Hf Hf O O Hf O Hf O O Hf Hf O Hf Hf O O Hf O Hf O O Hf O O O O O O Hf O Hf O O Hf O O O Hf O Hf Hf O O Hf Hf O O Gd Gd Ga Gd O O Ga O O O Gd O Ga O O Ga O O O", "tags": "11101100100001111100010011001010101110101001101101000000001100000111111121221212111222211121221111211111122112211222122221212222112211121122211211111111111111111111", "positions_angstrom": [[2.257, 3.477, 11.836], [10.226, 4.703, 9.549], [2.204, 0.571, 9.573], [2.556, 7.418, 8.733], [1.373, 2.129, 12.015], [8.022, 1.509, 13.167], [2.048, 0.667, 7.906], [3.734, 3.728, 5.972], [1.724, 9.541, 9.848], [0.396, 8.59, 7.688], [4.088, 7.032, 8.382], [5.14, 9.681, 6.853], [4.251, 5.845, 7.295], [2.199, 1.295, 13.116], [5.263, 10.388, 12.074], [8.172, 3.992, 12.417], [0.147, 7.388, 9.922], [0.796, 5.662, 11.715], [7.866, 5.01, 7.583], [4.957, 4.532, 6.657], [5.914, 10.472, 8.055], [8.171, 0.019, 9.388], [1.022, 4.642, 8.546], [4.654, 8.32, 7.593], [6.251, 1.632, 10.379], [6.332, 8.859, 10.156], [7.579, 8.41, 7.884], [7.849, 2.363, 8.323], [8.871, 2.507, 12.269], [9.134, 9.117, 5.811], [7.524, 5.942, 16.331], [1.551, 3.405, 7.634], [7.137, 4.282, 9.952], [1.189, 8.236, 9.036], [7.252, 8.804, 12.626], [10.17, 6.0, 10.582], [4.827, 7.862, 11.99], [7.139, 3.821, 8.403], [3.489, 5.693, 11.803], [9.204, 5.132, 5.44], [2.185, 4.951, 11.243], [6.347, 9.361, 5.778], [3.873, 10.435, 6.18], [2.24, 4.916, 9.602], [5.948, 8.98, 11.713], [7.524, 7.031, 5.697], [6.144, 5.634, 11.912], [1.219, 1.485, 10.507], [2.306, 0.413, 6.322], [3.692, 0.988, 10.219], [7.704, 5.474, 6.035], [7.001, 9.549, 8.878], [0.225, 5.644, 5.828], [2.143, 3.384, 6.092], [7.676, 8.526, 6.258], [5.615, 3.677, 7.874], [6.231, 4.824, 5.628], [2.024, 1.841, 5.589], [4.882, 6.537, 9.699], [8.852, 2.103, 10.717], [0.423, 7.21, 5.372], [0.58, 5.734, 7.422], [1.295, 9.807, 5.656], [1.266, 4.502, 5.263], [0.193, 8.676, 6.097], [4.834, 6.41, 11.312], [7.526, 5.008, 11.329], [7.751, 1.537, 9.722], [8.655, 6.155, 11.095], [7.269, 8.791, 14.253], [4.908, 2.254, 12.619], [4.936, 1.26, 11.27], [9.157, 6.841, 21.902], [8.721, 2.79, 17.811], [7.407, 9.594, 23.676], [5.66, 8.305, 23.296], [3.962, 0.216, 20.101], [2.162, 4.322, 21.712], [2.058, 5.273, 17.89], [3.911, 1.911, 23.734], [0.486, 7.227, 16.247], [6.846, 3.332, 15.17], [3.982, 6.619, 16.303], [9.164, 3.063, 23.3], [0.409, 0.478, 22.201], [5.665, 4.313, 21.715], [0.413, 1.912, 23.729], [2.416, 0.14, 18.058], [0.413, 0.15, 19.977], [9.299, 5.364, 18.089], [9.158, 8.306, 23.294], [9.149, 9.366, 19.575], [3.904, 9.596, 23.67], [7.408, 7.154, 23.722], [3.865, 2.893, 19.928], [2.461, 2.725, 17.811], [3.853, 5.42, 19.978], [0.362, 8.152, 19.69], [7.409, 5.722, 22.196], [6.319, 1.698, 14.207], [9.042, 7.96, 17.883], [5.612, 5.351, 18.043], [5.673, 9.243, 19.616], [8.887, 0.207, 18.087], [2.146, 9.361, 19.599], [3.906, 7.156, 23.722], [3.909, 4.351, 23.668], [2.119, 4.005, 19.588], [7.309, 1.467, 18.512], [0.405, 9.597, 23.666], [3.908, 5.725, 22.196], [7.375, 6.645, 18.267], [7.405, 2.897, 19.961], [7.413, 1.909, 23.737], [3.91, 0.478, 22.208], [0.411, 4.352, 23.663], [3.94, 6.694, 18.269], [5.663, 9.564, 21.717], [2.16, 6.844, 21.898], [5.664, 3.06, 23.302], [2.162, 1.592, 21.914], [7.325, 0.202, 20.106], [5.659, 6.838, 21.906], [3.932, 8.19, 19.782], [2.157, 9.568, 21.712], [9.161, 4.317, 21.712], [2.162, 3.063, 23.298], [5.662, 1.588, 21.921], [3.956, 1.459, 18.477], [6.77, 10.256, 14.869], [9.16, 1.592, 21.916], [7.411, 0.475, 22.209], [0.486, 5.43, 20.043], [2.209, 7.94, 18.012], [7.426, 8.173, 19.782], [2.158, 8.308, 23.291], [0.385, 2.911, 19.507], [5.628, 4.048, 19.612], [0.408, 5.727, 22.19], [7.414, 4.35, 23.67], [9.153, 9.567, 21.715], [9.174, 3.989, 19.597], [0.424, 6.689, 18.296], [0.41, 7.156, 23.718], [5.638, 2.625, 18.095], [4.968, 9.34, 16.0], [0.391, 1.34, 17.773], [2.058, 3.939, 16.397], [5.578, 5.587, 15.479], [0.356, 3.355, 16.151], [3.074, 9.21, 15.266], [3.402, 2.143, 14.166], [5.689, 7.929, 17.926], [10.436, 2.551, 12.64], [4.587, 1.192, 15.203], [8.795, 4.153, 16.124], [6.108, 7.789, 14.809], [1.762, 8.677, 16.257], [5.603, 0.092, 18.009], [0.352, 9.909, 16.47], [9.628, 8.563, 16.205], [8.752, 8.446, 14.689], [3.296, 3.774, 15.055], [7.4, 5.436, 19.963]]}, "structure_after_r2SCAN": {"cell_angstrom": [10.5, 10.5, 29.0], "elements": "O O Si O Si O O O O O Si Si O O O O O O O Si O O Si O O O O O Si O O O O Si O Si O Si O O Si O O O Si O O O Si O Si Si Si Si Si O O O O O O O O O Si Si Si Si O Si O Si O O O Hf O O O O O O O Hf Hf O O O O O Hf Hf O O O O O O Hf Hf O O Hf O Hf O O Hf Hf O Hf Hf O O Hf O Hf O O Hf O O O O O O Hf O Hf O O Hf O O O Hf O Hf Hf O O Hf Hf O O Gd Gd Ga Gd O O Ga O O O Gd O Ga O O Ga O O O", "tags": "11101100100001111100010011001010101110101001101101000000001100000111111121221212111222211121221111211111122112211222122221212222112211121122211211111111111111111111", "positions_angstrom": [[2.191, 3.403, 11.871], [10.222, 4.692, 9.541], [2.19, 0.55, 9.562], [2.556, 7.418, 8.733], [1.308, 2.048, 11.985], [7.986, 1.27, 13.011], [2.048, 0.667, 7.906], [3.734, 3.728, 5.972], [1.698, 9.535, 9.853], [0.396, 8.59, 7.688], [4.088, 7.032, 8.382], [5.14, 9.681, 6.853], [4.251, 5.845, 7.295], [2.112, 1.075, 12.969], [5.427, 10.322, 12.064], [8.086, 3.861, 12.448], [0.149, 7.359, 9.913], [0.799, 5.631, 11.724], [7.866, 5.01, 7.583], [4.957, 4.532, 6.657], [5.914, 10.472, 8.055], [8.172, -0.004, 9.413], [1.022, 4.642, 8.546], [4.654, 8.32, 7.593], [6.243, 1.601, 10.338], [6.248, 8.822, 10.072], [7.579, 8.41, 7.884], [7.849, 2.363, 8.323], [8.811, 2.383, 12.241], [9.134, 9.117, 5.811], [7.459, 5.235, 16.067], [1.551, 3.405, 7.634], [7.139, 4.257, 9.954], [1.189, 8.236, 9.036], [7.251, 8.466, 12.445], [10.174, 5.976, 10.596], [4.738, 7.828, 11.92], [7.139, 3.821, 8.403], [3.502, 5.574, 11.818], [9.204, 5.132, 5.44], [2.167, 4.877, 11.269], [6.347, 9.361, 5.778], [3.873, 10.435, 6.18], [2.232, 4.879, 9.624], [5.94, 8.851, 11.635], [7.524, 7.031, 5.697], [6.125, 5.576, 11.896], [1.199, 1.503, 10.432], [2.306, 0.413, 6.322], [3.698, 0.867, 10.212], [7.704, 5.474, 6.035], [7.001, 9.549, 8.878], [0.225, 5.644, 5.828], [2.143, 3.384, 6.092], [7.676, 8.526, 6.258], [5.615, 3.677, 7.874], [6.231, 4.824, 5.628], [2.024, 1.841, 5.589], [4.858, 6.485, 9.694], [8.858, 2.131, 10.66], [0.423, 7.21, 5.372], [0.58, 5.734, 7.422], [1.295, 9.807, 5.656], [1.266, 4.502, 5.263], [0.193, 8.676, 6.097], [4.805, 6.34, 11.308], [7.519, 4.938, 11.357], [7.751, 1.524, 9.703], [8.667, 6.067, 11.151], [7.261, 8.178, 14.054], [4.851, 2.084, 12.586], [4.953, 1.167, 11.221], [9.085, 5.984, 21.573], [8.673, 1.978, 17.493], [7.336, 8.737, 23.347], [5.588, 7.448, 22.967], [3.892, -0.602, 19.792], [2.09, 3.464, 21.383], [2.038, 4.532, 17.643], [3.84, 1.054, 23.406], [0.422, 6.322, 15.964], [6.75, 2.607, 15.076], [3.965, 6.112, 16.049], [9.092, 2.206, 22.971], [0.337, -0.38, 21.872], [5.594, 3.456, 21.386], [0.341, 1.054, 23.4], [2.385, -0.648, 17.749], [0.348, -0.672, 19.655], [9.233, 4.554, 17.818], [9.086, 7.449, 22.965], [9.09, 8.557, 19.264], [3.833, 8.739, 23.341], [7.337, 6.297, 23.394], [3.814, 2.078, 19.64], [2.449, 1.961, 17.52], [3.794, 4.604, 19.685], [0.29, 7.342, 19.41], [7.337, 4.865, 21.867], [6.275, 1.012, 14.078], [8.991, 7.129, 17.618], [5.495, 4.561, 17.717], [5.628, 8.45, 19.316], [8.803, -0.617, 17.769], [2.066, 8.578, 19.28], [3.835, 6.299, 23.393], [3.837, 3.494, 23.339], [2.078, 3.185, 19.297], [7.253, 0.658, 18.198], [0.333, 8.74, 23.338], [3.836, 4.868, 21.867], [7.307, 5.856, 18.001], [7.356, 2.069, 19.642], [7.342, 1.052, 23.408], [3.838, -0.38, 21.879], [0.339, 3.495, 23.334], [3.874, 5.933, 18.028], [5.591, 8.707, 21.388], [2.088, 5.987, 21.569], [5.592, 2.203, 22.974], [2.09, 0.735, 21.585], [7.257, -0.613, 19.784], [5.587, 5.981, 21.577], [3.867, 7.398, 19.47], [2.085, 8.71, 21.383], [9.09, 3.46, 21.384], [2.09, 2.206, 22.969], [5.591, 0.732, 21.592], [3.904, 0.662, 18.185], [6.777, 9.617, 14.747], [9.088, 0.735, 21.587], [7.339, -0.382, 21.88], [0.432, 4.609, 19.734], [2.121, 7.139, 17.745], [7.382, 7.367, 19.497], [2.086, 7.451, 22.962], [0.338, 2.115, 19.174], [5.564, 3.232, 19.292], [0.337, 4.87, 21.861], [7.342, 3.493, 23.342], [9.082, 8.71, 21.386], [9.113, 3.146, 19.282], [0.349, 5.882, 18.052], [0.338, 6.299, 23.389], [5.584, 1.817, 17.82], [4.826, 8.484, 15.755], [0.331, 0.542, 17.394], [2.022, 3.248, 16.183], [5.472, 4.845, 15.218], [0.359, 2.578, 15.891], [2.944, 8.467, 14.897], [3.448, 1.736, 13.997], [5.658, 7.127, 17.692], [10.373, 2.457, 12.639], [4.506, 0.586, 14.959], [8.77, 3.433, 15.82], [6.104, 7.129, 14.494], [1.728, 7.766, 15.933], [5.532, -0.707, 17.719], [0.331, 9.018, 16.226], [9.59, 7.7, 15.938], [8.741, 7.732, 14.393], [3.369, 3.327, 14.942], [7.302, 4.601, 19.644]]}, "run_times": ["melt and quench of 2 cells with the learned potential PET-MAD, 64 runs (164 atoms): 2,057 to 6,006 s each on 4 vCPUs (AMD EPYC, Intel Xeon).", "r²SCAN relaxation in VASP, 128 runs (164 atoms): 803 to 10,857 s each on 16 vCPUs (AMD EPYC, Intel Xeon).", "HSE06 single point in VASP, 4 runs (164 atoms): 1,574 to 2,315 s each on 16 vCPUs (AMD EPYC, Intel Xeon)."]}